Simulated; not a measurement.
{"formula": "Cs2SO4", "space_group": "Pnma", "property": "relaxed structure and ground state", "method": {"name": "r²SCAN0", "program": "dft", "in_general": "The crystal is relaxed with density functional theory in a plane-wave PAW code, using r²SCAN0, a hybrid of r²SCAN with a quarter of exact exchange, with spin. DFT starts from a learned potential's guess (PET-MAD or PET-OMat) where that lies near the starting structure, and from the starting structure too where the guess goes far. A few collinear magnetic orders are tried wherever a moment survives, and the relaxation keeps the starting symmetry unless such an order lowers it. All this is at 0 K, for perfectly ordered crystals, without zero-point energy, spin–orbit coupling, a Hubbard U or long-range dispersion forces. Here r²SCAN relaxes each crystal first and searches its magnetic orders. r²SCAN0 then relaxes it again on a coarser k-mesh, and its energy is corrected to the usual mesh by the change that r²SCAN shows between the two. In HSE06, where we tested it, that leaves an error of about 2 meV per atom in an insulator, and up to 20 in a metal. Where both functionals give a crystal no moments and a gap of over 0.15 eV, and r²SCAN shows that the coarser mesh displaces its structure, that is corrected in the same way."}, "structure": {"cell": {"a": 8.239, "b": 6.236, "c": 10.926}, "sites": [["Cs", "4c", 0.0117, 0.25, 0.199], ["Cs", "4c", 0.3257, 0.25, 0.9088], ["S", "4c", 0.2593, 0.25, 0.5828], ["O", "4c", 0.2034, 0.25, 0.4545], ["O", "4c", 0.4373, 0.25, 0.5878], ["O", "8d", 0.196, 0.0573, 0.6444]], "relaxed_in": "r²SCAN0", "starting_structure": "a measured one from the Crystallography Open Database", "before_relaxation": {"space_group": "Pnma", "cell": {"a": 8.239, "b": 6.256, "c": 10.937}, "sites": [["Cs", "4c", 0.0112, 0.25, 0.2015], ["Cs", "4c", 0.323, 0.25, 0.9094], ["S", "4c", 0.2594, 0.25, 0.5827], ["O", "4c", 0.2023, 0.25, 0.4546], ["O", "4c", 0.4374, 0.25, 0.5867], ["O", "8d", 0.1961, 0.0576, 0.6446]]}}, "values": {"volume_Å3_per_atom": 20.05, "density_g_per_cm3": 4.28, "formation_energy_eV_per_atom": -2.066, "band_gap_eV": 8.26, "least_direct_gap_eV": 8.28, "magnetic_order": "none"}, "measured": ["Measured at an unlisted temperature: a = 8.239 Å, b = 6.256 Å and c = 10.937 Å (Weber et al., Journal of Physics: Condensed Matter 1, 8543, 1989; COD 1530987). The relaxed volume is 0.4% smaller. In the measured cell, the relaxed fractional coordinates put every atom within 0.03 Å of its measured place."], "notes_on_the_results": {"notes": ["Relaxed Cs₂SO₄: space group Pnma, 28 atoms in the primitive cell, 20.05 Å³ per atom, 4.28 g/cm³", "Neighbours: Cs1 has 9 O at 3.04 to 3.37 Å. Cs2 has 11 O at 3.17 to 3.63 Å [2 more O at 4.27 Å]. S has 4 O (3 at 1.47 and 1 at 1.48 Å). O1 has 1 S at 1.48 Å and 5 Cs at 3.04 to 3.45 Å. O2 has 1 S at 1.47 Å and 5 Cs at 3.19 to 3.63 Å. O3 has 1 S at 1.47 Å and 5 Cs at 3.09 to 3.33 Å. The shortest Cs–S distance is 3.57 Å.", "Formation energy: −2.066 eV per atom, from bcc Cs (space group Im-3m), orthorhombic S₈ (space group Fddd) and O₂ molecules.", "Magnetism: no moments.", "r²SCAN had relaxed the crystal to 20.29 Å³ per atom.", "Band gap (r²SCAN0): 8.26 eV, indirect, from a point near k = (0, 0.25, 0) to Γ. At their nearest, the two edges' k-points lie 0.25 Å⁻¹ apart. The least direct gap is 8.28 eV, at Γ. On this structure r²SCAN's gap is 6.12 eV, and its least direct gap is 6.13 eV. Here k is in the reciprocal axes of the conventional cell."]}, "run_times": {"this_calculation": ["r²SCAN single point, 2 runs (28 atoms): 11 s (8 k-points) and 94 s (24 k-points, spin-polarised) on 4 vCPUs (AMD EPYC).", "r²SCAN single point, 2 runs (28 atoms, 72 k-points): 7 to 9 s each on 16 vCPUs (AMD EPYC).", "r²SCAN relaxation (28 atoms, 24 k-points, 6 steps): 39 s on 16 vCPUs (AMD EPYC).", "r²SCAN0 relaxation (28 atoms, 8 k-points, 6 steps): 3.5 min on 16 vCPUs (AMD EPYC).", "r²SCAN single point with band energies, 2 runs (28 atoms, 24 k-points): 6 s (bands at 11 k-points) and 11 s (bands at 43 k-points) on 16 vCPUs (AMD EPYC).", "r²SCAN0 single point with band energies (28 atoms, 12 k-points, bands at 1 k-point): 95 s on 16 vCPUs (AMD EPYC).", "Together these used 1.8 vCPU-hours."]}}